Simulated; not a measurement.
{"formula": "Mn2As3", "space_group": "R-3c", "property": "magnetic ground state among collinear orders", "method": {"name": "r²SCAN", "program": "dft", "known_error": "On metals of V to Ni other than oxides and halides in our tests, it told rightly whether a magnet has a net moment or is an antiferromagnet in 82 of 96, made strong magnets' net moments 14% too large on average, and gave moments to 13 of 22 that have no magnetic order. Its competing phases and elements may have used any of our builds. Put on one zero, their energies agreed within 0.13 meV per atom in nine of ten, but about one magnetic run in fifty ended in another state."}, "notes": ["The moments are spins alone, and a site's is that within a sphere whose radius is about 0.4 of its atom's shortest bond.", "Plain r²SCAN's moments in the antiferromagnetic metals that we tested were about right where the measured ones are large, but 1 to 2 μB too high where those are about 2 μB or less. Plain r²SCAN also gives moments, small or large, to many metals that have no magnetic order."], "caution": "Some of these results are doubtful; see the notes after them.", "values": {"magnetic_order": "antiferromagnetic", "kind_of_order_is_decided_in_this_method": true, "net_moment_μB_per_formula_unit": 0.0, "site_moments_μB": {"Mn": [2.88, -2.88]}, "list_of_orders": [{"order": "parallel spins", "energy_meV_per_magnetic_atom": 0}, {"order": "the ground state's order (spins opposed in all of the Mn–Mn pairs at 2.85 Å and none at 3.64 Å)", "energy_meV_per_magnetic_atom": 14.8}, {"order": "spins opposed in half of the Mn–Mn pairs at 2.85 Å and none at 3.64 Å", "energy_meV_per_magnetic_atom": 36}, {"order": "spins opposed in all of the Mn–Mn pairs at 2.85 Å and half at 3.64 Å", "energy_meV_per_magnetic_atom": 39}]}, "structure": {"cell": {"a": 6.253, "c": 15.628}, "sites": [["Mn", "12c", 0, 0, 0.1637], ["As", "18e", 0.3382, 0, 0.25]], "relaxed_in": "r²SCAN", "starting_structure": "a calculated one from the Alexandria database"}, "ground_state": {"method": "r²SCAN", "program": "dft", "energy_above_hull_meV_per_atom": 145}, "notes_on_the_results": {"notes": ["By their coarse meshes of k-points, the list's energies can be several meV off.", "Another structure of this formula, one built by analogy with a form of Tc₂As₃, in space group C2/m, lies 79 meV per atom below the crystal.", "Spins are opposed in all of the Mn–Mn pairs at 2.70 Å and in none at 3.61 Å. The spins form alternating (001) layers, 2.6 Å apart.", "This is the lowest state found from 16 collinear starts. The list's distances and energies, per Mn, are from rougher runs with fewer k-points, on the structure relaxed from parallel spins. With the two compared states relaxed and with the full k-points, this state lies 6.5 meV per Mn below parallel spins. The list leaves out further states, from +54 up.", "This order ends lower than in the list, after a relaxation that strains the crystal by up to 2.4% and shifts atoms by up to 0.05 Å."]}}